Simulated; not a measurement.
{"formula": "RbLiSnTe2", "space_group": "C2/m", "property": "relaxed structure and formation energy", "method": {"name": "r²SCAN+rVV10", "program": "dft"}, "notes": ["The values with spin–orbit coupling rest on a further run, with no atom moved. All the others leave it out.", "The hull is built from a list of measured and predicted phases of these elements, in the same method. Most of those were relaxed by a learned potential and then loosely by DFT, which in a few left the potential's cell as it was.", "A label such as Te1 counts that element's sites, in the structure's order.", "The formation energy is relative to bcc Rb, bcc Li, grey Sn and trigonal Te.", "Our list of phases has no other structure of this formula, so none was compared.", "Without spin–orbit coupling, a narrow gap in r²SCAN+rVV10 of a compound of Sb, Te, Hg or Tl can be too wide as well as too narrow.", "With spin–orbit coupling a gap in r²SCAN+rVV10 is usually too narrow, so it needn't be nearer the real one than the gap without."], "caution": "Some of these results are doubtful; see the notes after them.", "structure": {"cell": {"a": 15.487, "b": 4.401, "c": 10.81, "beta": 112.07}, "sites": [["Rb", "4i", 0.1046, 0, 0.2173], ["Li", "4i", 0.2019, 0, 0.8939], ["Sn", "4i", 0.4347, 0, 0.349], ["Te", "4i", 0.1797, 0, 0.6162], ["Te", "4i", 0.3878, 0, 1.0605]], "relaxed_in": "r²SCAN+rVV10", "before_relaxation": {"source": "a calculated one from the Alexandria database", "space_group": "C2/m", "cell": {"a": 16.517, "b": 4.646, "c": 10.295, "beta": 91.88}, "sites": [["Rb", "4i", 0.1605, 0, 0.3065], ["Li", "4i", 0.1978, 0, 0.9314], ["Sn", "4i", 0.4401, 0, 0.2268], ["Te", "4i", 0.1558, 0, 0.6643], ["Te", "4i", 0.3677, 0, 0.9675]]}}, "values": {"formation_energy_eV_per_atom": -0.855, "energy_above_hull_meV_per_atom": 27, "cohesive_energy_eV_per_atom": 3.04, "band_gap_eV": 1.17, "gap_is_direct": false, "least_direct_gap_eV": 1.41, "density_g_per_cm3": 4.54, "volume_Å3_per_atom": 34.14, "magnetic_order": "none", "formation_energy_with_spin_orbit_eV_per_atom": -0.848, "band_gap_with_spin_orbit_eV": 1.05, "least_direct_gap_with_spin_orbit_eV": 1.24, "dimensions_of_bonding": 3, "is_polar": false, "nearest_neighbours_Å": {"Li–Te": 2.74, "Sn–Te": 2.92, "Rb–Te": 3.76}, "neighbours": {"Rb": "7 Te (2 at 3.76, 4 at 3.84 and 1 at 4.02 Å)", "Li": "4 Te (2 at 2.74, 1 at 2.76 and 1 at 2.89 Å), 2 Li at 3.12 Å and 2 Sn at 3.47 Å [LiTe₄ tetrahedron]", "Sn": "3 Te (1 at 2.92 and 2 at 2.94 Å), 1 Sn at 3.13 Å and 2 Li at 3.47 Å", "Te1": "1 Li at 2.89 Å, 2 Sn at 2.94 Å and 3 Rb (2 at 3.84 and 1 at 4.02 Å)", "Te2": "3 Li (2 at 2.74 and 1 at 2.76 Å), 1 Sn at 2.92 Å and 4 Rb (2 at 3.76 and 2 at 3.84 Å)"}, "lowest_mixture_of_other_formulas": [{"formula": "Rb3SnTe3", "space_group": "C2/c", "share_of_atoms": 0.467, "formation_energy_eV_per_atom": -1.012, "structure_is_by_analogy": true}, {"formula": "Li2Te", "space_group": "Fm-3m", "share_of_atoms": 0.3, "formation_energy_eV_per_atom": -1.178, "structure_is_from": "the Materials Project"}, {"formula": "SnTe", "space_group": "Fm-3m", "share_of_atoms": 0.2, "formation_energy_eV_per_atom": -0.283, "structure_is_from": "the Materials Project"}, {"formula": "Sn", "share_of_atoms": 0.033}], "energy_above_that_mixture_meV_per_atom": 27}, "notes_on_the_results": {"notes": ["DFT reaches this structure both by itself and after a learned potential has taken the relaxation's first steps. No distortion of lower symmetry was looked for, except any that an order of spins or orbitals brings, so the crystal may be unstable against one.", "The crystal's relaxation moved far from the starting structure.", "Through its 4 Te, Li shares edges with 2 Li and 2 Sn, and corners with 2 Li (Li–Te–Li 107°) and 1 Sn. Through its 3 Te, Sn shares edges with 2 Li, and corners with 1 Li and 2 Sn (Sn–Te–Sn 97°). That count leaves out Rb.", "The crystal's strongest bonds, judged by their lengths, formed layers before its relaxation, and now form a three-dimensional network. A bond that joins them, Sn–Sn, has shortened from 5.90 to 3.13 Å.", "No moments survive from a start with parallel spins.", "The band gap is indirect, from Γ to a point near k = (1.04, 0, −0.22). The least direct gap lies at a point near k = (1.04, 0, −0.28). Here k is in the reciprocal axes of the conventional cell."], "on_the_method": {"known_error": "On compounds with a large volume per atom in our tests, it missed measured formation enthalpies by 0.06 eV per atom and volumes by 1.7% on average. Its competing phases and elements may have used any of our builds. Put on one zero, their energies agreed within 0.13 meV per atom in nine of ten, but about one magnetic run in fifty ended in another state."}}, "run_times": {"relaxation_and_ground_state": ["The learned potential PET-MAD, first guess at the structure, which DFT may not use (10 atoms): 15 s on 4 vCPUs (AMD EPYC).", "r²SCAN+rVV10 single point, 3 runs (10 atoms): from 9 s (24 k-points) to 17 s (30 k-points, spin-polarised) on 4 vCPUs (Intel Xeon), summing to 43 s.", "r²SCAN+rVV10 single point (10 atoms, 120 k-points): 10 s on 16 vCPUs (Intel Xeon).", "r²SCAN+rVV10 relaxation, 3 runs (10 atoms): from 7 s (30 k-points, 2 steps) to 22 s (30 k-points, 20 steps) on 16 vCPUs (Intel Xeon), summing to 46 s.", "r²SCAN+rVV10 relaxation (10 atoms, 20 k-points, 2 steps): 11 s on 4 vCPUs (Intel Xeon).", "r²SCAN+rVV10 single point with band energies (10 atoms, 30 k-points, bands at 63 k-points): 9 s on 16 vCPUs (Intel Xeon).", "r²SCAN+rVV10 single point with band energies, 3 runs (10 atoms, 30 k-points): from 15 s (bands at 10 k-points) to 24 s (bands at 25 k-points) on 4 vCPUs (Intel Xeon), summing to 59 s.", "r²SCAN+rVV10+SOC single point with band energies, 2 runs (10 atoms, 24 k-points): 16 s (bands at 14 k-points) and 21 s (with a search for the band edges over many further k-points) on 16 vCPUs (Intel Xeon).", "Together these used 36 vCPU-minutes."]}}